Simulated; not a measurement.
{"formula": "TlBiS2", "space_group": "R-3m", "property": "point defect", "of": {"defect": "S on Bi's site"}, "method": {"name": "HSE06 supercell at one k-point, with the atoms held where r²SCAN+rVV10 left them after a search in PBEsol, and corrected for its size", "program": "VASP 6.6.1, with our DFT code for the band gap and the permittivities, our DFT code for the step to the valence-band top, and pydefect 0.10.1 for the correction", "known_error": "This sort of defect wasn't checked systematically, but donors' levels deeper than 0.1 eV were 0.3 eV from measured ones on average, and anion vacancies' 0.5 eV. Any check of this hybrid's levels against measurement, here or in the notes, used r²SCAN's step from the supercell's highest filled level to the valence-band top. None was repeated with the hybrid's own step, which is used here. That step is calculated in our DFT code, and is taken to be the same in VASP."}, "notes": ["Charges from +1 to −1 were calculated, in a supercell of 48 atoms whose images lie 11.3 Å apart. There, at one mean-value k-point, away from Γ, VASP relaxed twelve defect structures with PBEsol, and then, with r²SCAN+rVV10, the best at each charge that the defect held. A relaxation stops, often at its first step in the second functional, once it is predicted to gain under 4 meV more in the first or 8 meV in the second, and that gain is counted. One that runs out of steps may have up to 50 meV left. The size correction (after Kumagai and Oba) uses a static permittivity of 63 to 101 by axis.", "Only the nearest neighbours are listed, so longer bonds may be left out.", "The remaining notes are on the crystal's structure and ground state.", "The ground state's two gaps alone don't show whether spin–orbit coupling has inverted the bands.", "Without spin–orbit coupling, the gap in r²SCAN+rVV10 of a compound of Pb, Bi or Po can be far wider than the real one, as it is in PbTe and Bi₂Te₃.", "With spin–orbit coupling a gap in r²SCAN+rVV10 is usually too narrow, unless the bands are inverted, so it needn't be nearer the real one than the gap without."], "values": {"host_band_gap_eV": 0.83, "stable_charges": [1, -1], "further_charges_may_be_stable": true, "transition_levels": [{"charges": "+1/-1", "above_valence_band_eV": 0.24, "below_conduction_band_eV": 0.59}]}, "structure": {"cell": {"a": 4.095, "c": 22.098}, "sites": [["Tl", "3a", 0, 0, 0], ["Bi", "3b", 0, 0, 0.5], ["S", "6c", 0, 0, 0.2376]], "relaxed_in": "r²SCAN+rVV10", "starting_structure": "a measured one from the Crystallography Open Database"}, "ground_state": {"method": "r²SCAN+rVV10", "program": "our DFT code", "energy_above_hull_meV_per_atom": 0, "magnetic_order": "none"}, "notes_on_the_results": {"notes": ["VASP then ran HSE06 on four of the defect's structures and on the perfect cell, with the atoms held. Those are the states that were stable in r²SCAN or might become so, and the hybrid hasn't tested any other charge. The valence-band top is the perfect cell's highest level, moved by HSE06's own step from its k-point to the true top, and the gap of 0.8 eV is HSE06's by our DFT code. These values leave out spin–orbit coupling, which narrows the ground state's gap by 0.52 eV. The step from the perfect cell's highest filled level to the valence-band top is 0.60 eV, by two HSE06 runs in our DFT code on r²SCAN+rVV10's structures: the perfect supercell at its one k-point, and the crystal's own cell on a k-mesh. Having only one k-point shifts that level, usually downwards through the exact exchange, and counting the step from it cancels that error.", "As the Fermi level rises through the gap, the defect's charge goes from +1 to −1. (+1/−1) lies 0.24 eV above the valence-band top and 0.59 eV below the conduction-band bottom. It takes more than one electron at once, but there the charge 0 lies 0.09 eV higher, so near that a negative U isn't shown.", "Counting from the valence-band top, the study from r²SCAN+rVV10's energies, in the same gap, has (+1/0) at 0.15 eV; (0/−1) at 0.21 eV.", "At a charge of +1, it has 3 S at 2.11 Å, where Bi had 6 S at 2.84 Å (of which 3 S are now 3.39 Å away), and lies 0.7 Å off the site. At a charge of −1, it has 2 S at 2.09 Å, where Bi had 6 S at 2.84 Å (of which 4 S are now 3.26 to 3.36 Å away), and lies 0.6 Å off the site."]}, "run_times": {"this_property": ["Our DFT code, r²SCAN single point, 2 runs (4 atoms): 3 s (100 k-points) and 3 s (392 k-points) on 4 vCPUs (AMD EPYC).", "Our DFT code, r²SCAN single point with band energies, 2 runs (4 atoms, 256 k-points): 3 s (bands at 14 k-points) and 5 s (bands at 150 k-points) on 4 vCPUs (AMD EPYC).", "Our DFT code, HSE06 single point with band energies (4 atoms, 196 k-points, bands at 1 k-point): 44 s on 16 vCPUs (Intel Xeon).", "Our DFT code, r²SCAN single point with band energies (4 atoms, 196 k-points, bands at 4 k-points): 7 s on 4 vCPUs (Intel Xeon).", "Our DFT code, r²SCAN DFPT Γ-point phonons, permittivity and Born charges with their ground state (4 atoms, 392 k-points, further k-points of its own for the field's response): 30 s on 16 vCPUs (Intel Xeon).", "Our DFT code, r²SCAN DFPT Γ-point phonons with their ground state (4 atoms, 1,728 k-points): 38 s on 16 vCPUs (Intel Xeon).", "pydefect, finite-size charge corrections, 15 runs: 2 to 3 s each on 4 vCPUs, summing to 42 s.", "Our DFT code, HSE06 single point of the perfect supercell for the step to the valence-band top (48 atoms, 1 k-point): 34 s on 16 vCPUs (Intel Xeon).", "Our DFT code, HSE06 single point with band edges for the step to the valence-band top (4 atoms, 196 k-points): 28 s on 16 vCPUs (Intel Xeon).", "Its runs, timed or not, include those on the perfect crystal, and the semilocal search for the defect's structures."]}}